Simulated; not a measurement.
{"formula": "Li2Pb2NpO6", "space_group": "P-3", "property": "Mössbauer parameters", "of": {"nucleus": "237Np"}, "method": {"name": "r²SCAN+rVV10", "program": "dft", "known_error": "In our tests its isomer shifts missed 6 measured ones by 6 mm/s on average, of a range of 92."}, "notes": ["The parameters are for atoms at rest. They are calculated with harder PAW data than usual. Velocities are for the γ ray of 59.54 keV. The coupling is eQVzz, for the ground level's tabulated quadrupole moment Q of +3886 mb (Stone, IAEA, INDC(NDS)-0833, 2021).", "The isomer shift is against NpAl₂, from the density at the nucleus by a straight line that is fitted to the measured shifts of 6 sites. So few sites, of which only one is in a metal, make the known error itself unsure. The one of Np(VI) was missed by 16 mm/s when it was left out of the fit. We haven't compared this nucleus's calculated couplings with measured ones.", "Spin–orbit coupling is left out, which can move the gradients at and beside Pb and Np. In our tests it moved some heavy elements' by next to nothing, and Bi's in Bi₂Se₃ by over half.", "The gradients are those of the magnetic state, whose order, uneven filling of the orbitals or slight distortion can give a site a gradient or an asymmetry that the structure's symmetry forbids.", "The line was fitted to shifts from −57 to +35 mm/s, so one outside that range may be further off.", "The remaining notes are on the crystal's structure and ground state.", "A partly filled 5f shell has several states in r²SCAN, and a calculation can end in one that is up to 0.1 eV per atom above the lowest, with another gap and another ranking of the magnetic orders.", "The ground state's moments on neptunium are the spins alone, without the orbital moments that spin–orbit coupling brings. The real moments on neptunium, and their order, may be quite different, or they may vanish.", "r²SCAN puts the filled 5f levels of neptunium too high and the empty ones too low, so the real gap may be much wider than r²SCAN's, as it was by 1.5 to 2 eV in our tests of three dioxides.", "With spin–orbit coupling a gap in r²SCAN+rVV10 is usually too narrow, so it needn't be nearer the real one than the gap without.", "r²SCAN+rVV10 can choose the wrong magnetic order, or give one to a crystal that really has none."], "caution": "The crystal's structure or ground state is in some doubt; see the notes after the results.", "structure": {"cell": {"a": 5.352, "c": 6.996}, "sites": [["Li", "2d", "1/3", "2/3", 0.0861], ["Pb", "2d", "1/3", "2/3", 0.6476], ["Np", "1a", 0, 0, 0], ["O", "6g", 0.012, 0.3259, 0.8353]], "relaxed_in": "r²SCAN+rVV10", "starting_structure": "a calculated one from the Alexandria database"}, "values": {"sites": {"Np": {"isomer_shift_mm_per_s": -63, "quadrupole_coupling_mm_per_s": null}}}, "ground_state": {"method": "r²SCAN+rVV10", "program": "dft", "energy_above_hull_meV_per_atom": 63, "magnetic_order": "ferromagnetic", "kind_of_order_is_decided_in_this_method": false}, "notes_on_the_results": {"notes": ["At Np the calculation gives a quadrupole coupling eQVzz of +2.20 mm/s, from Vzz = +1.12 along c and η = 0, with Vzz in 10²¹ V/m².", "No quadrupole coupling is given as a value, since the f shell may be partly filled, and this calculation can't be relied on for which of its orbitals are filled.", "No hyperfine field is given, since at Np it usually comes mostly from the 5f electrons' orbital moment, which needs spin–orbit coupling.", "The remaining notes are on the crystal's structure and ground state.", "The magnetic order is undecided, since the lowest states are too close to rank with confidence.", "The gap depends on the order: in r²SCAN+rVV10 and on the same k-points, another state, with opposed spins and no net moment, has a gap that is 0.06 eV wider."]}, "run_times": {"this_property": ["r²SCAN+rVV10 single point with electric field gradients (11 atoms, 294 k-points, spin-polarised, 800 eV cutoff): 36 s on 16 vCPUs (Intel Xeon)."]}}